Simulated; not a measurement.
{"formula": "C5H8O7P2S2", "space_group": "C2/c", "property": "spin–orbit splittings at the band edges", "method": {"name": "r²SCAN with spin–orbit coupling", "program": "dft", "known_error": "In our tests on 11 semiconductors with no atom heavier than tellurium, r²SCAN's split-off energies were typically 5% under the measured ones (in Carrier and Wei, arXiv:cond-mat/0403409), while its gaps are usually too narrow, and its spin splittings have had only one test against measurement (Sakano et al., arXiv:1205.3005)."}, "notes": ["The bands, and so the gap, were made self-consistent with spin–orbit coupling, with no atom moved.", "The crystal has an inversion, which with time reversal keeps every level twofold, so no band's spins are split.", "Coordinates of k are in the reciprocal axes of the conventional cell.", "The remaining notes are on the crystal's structure and ground state.", "In a crystal of molecules, the gap in r²SCAN+rVV10 was typically 35 to 45% narrower than by G₀W₀ in our tests."], "values": {"r²SCAN_gap_without_the_coupling_eV": 3.41, "r²SCAN_gap_with_the_coupling_eV": 3.41, "valence_top_at": "Γ", "conduction_bottom_at": "zone-boundary point k = (0.5, 0.5, 0)", "valence_spin_splitting_meV": 0, "valence_spin_splitting_coefficient_α_eV_Å": 0, "conduction_spin_splitting_meV": 0, "conduction_spin_splitting_coefficient_α_eV_Å": 0}, "structure": {"cell": {"a": 14.963, "b": 8.085, "c": 8.348, "beta": 99.57}, "sites": [["C", "4e", 0, 0.1814, 0.25], ["C", "8f", 0.0376, 0.1337, 0.8073], ["C", "8f", 0.0826, 0.2853, 0.8856], ["H", "8f", 0.034, 0.3866, 0.8827], ["H", "8f", 0.1104, 0.2625, 1.0132], ["H", "8f", 0.1716, 0.4227, 0.5285], ["H", "8f", 0.2399, 0.3513, 0.274], ["P", "8f", 0.1756, 0.3612, 0.7958], ["O", "4e", 0, 0.3313, 0.25], ["O", "8f", 0.1351, 0.3832, 0.6136], ["O", "8f", 0.2118, 0.482, 0.3822], ["O", "8f", 0.2473, 0.2695, 0.184], ["S", "8f", 0.083, 0.0578, 0.3712]], "relaxed_in": "r²SCAN+rVV10", "starting_structure": "a measured one from the Crystallography Open Database"}, "ground_state": {"method": "r²SCAN+rVV10", "program": "dft", "energy_above_hull_meV_per_atom": 113, "magnetic_order": "none"}, "notes_on_the_results": {"notes": ["Without the coupling, neither edge is a threefold level that lies clear of the other bands, so no split-off energy is given."]}, "run_times": {"this_property": ["r²SCAN single point, 2 runs (48 atoms): 11 s (90 k-points) and 12 s (3×3×3 k-mesh) on 16 vCPUs.", "r²SCAN single point with band energies, 2 runs (48 atoms, 3×3×3 k-mesh): 11 s (bands at 36 k-points) and 36 s (bands at 65 k-points) on 16 vCPUs.", "r²SCAN+SOC single point with band energies (48 atoms, 3×3×3 k-mesh, with a search for the band edges over many further k-points): 22 s on 16 vCPUs (AMD EPYC).", "Together these used 25 vCPU-minutes."]}}